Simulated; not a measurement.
{"formula": "AgCuBr6", "space_group": "P-1", "property": "orbital make-up of the electronic states", "method": {"name": "r²SCAN+rVV10, with Löwdin's projections of the states", "program": "our DFT code", "known_error": "In our tests on 61 crystals, our DFT code and VASP agreed within 0.05 eV on a centre and 1 point on a share nine times in ten, but another choice of orbitals often changes a share by 10 to 60% of itself, and typically moves a centre by 0.1 eV, or by 0.3 for an early metal's d and 0.7 for a metal's p."}, "notes": ["Our DFT code projects the states on free atoms' orbitals, made orthogonal by Löwdin's method, and our own script averages over energy, so counts and shares are approximate.", "A shell's centre is the mean energy of the middle 80% of its filled states, over all its element's atoms, and its marks are the means around their 10% and 90% points. Its count includes its share of the bonds, so a formally empty shell has one too.", "Energies are from the valence-band top, and states are counted down to −12 eV, or −17 for Br 4p. A shell may have gaps between its marks, so its centre is a mean and needn't be a level. Weight in a distant band can pull a mark far out, and the centre too.", "The shares of the highest filled and the lowest empty state are means over any states that are degenerate with them. Those within 0.3 eV can differ, since a flatter band nearby can outweigh that state.", "The rest of the states lies in shells that aren't named, such as most elements' outer s, or in no orbital, as between the atoms. Most metals' empty p shells aren't projected on, so their neighbours' counts and shares take in part of that weight.", "These states are calculated without spin–orbit coupling, which would split Br 4p.", "The remaining notes are on the crystal's structure and ground state.", "r²SCAN binds monovalent Cu in halides too weakly against divalent Cu and the metal, by 0.3 to 0.5 eV for each Cu atom in our tests against measurement. So it makes the real CuCl, CuBr and CuI unstable, and halides with less Cu too stable.", "A non-collinear magnetic order, of which none was calculated, may be lower.", "Without a U, the gap in r²SCAN+rVV10 of a compound with moments on an open d shell can be several times too narrow.", "r²SCAN+rVV10 can choose the wrong magnetic order, or give one to a crystal that really has none."], "caution": "The crystal's structure or ground state is in some doubt; see the notes after the results.", "values": {"filled_shells": {"Ag 4d": {"electrons_per_atom": 9.6, "centre_eV": -3.65, "lower_mark_eV": -4.9, "upper_mark_eV": -1.9}, "Cu 3d": {"electrons_per_atom": 9.5, "centre_eV": -2.43, "lower_mark_eV": -4.1, "upper_mark_eV": -1.0}, "Br 4p": {"electrons_per_atom": 5.2, "centre_eV": -2.64, "lower_mark_eV": -5.0, "upper_mark_eV": -0.9}}, "shares_within_0.3_eV_of_the_valence_band_top_percent": {"Br 4p": 75, "Ag 4d": 16, "Cu 3d": 7, "the rest": 1}, "shares_within_0.3_eV_of_the_conduction_band_bottom_percent": {"Br 4p": 72, "Ag 4d": 25, "Cu 3d": 2, "the rest": 1}, "shares_of_the_highest_filled_state_percent": {"Br 4p": 77, "Ag 4d": 21, "the rest": 1}, "shares_of_the_lowest_empty_state_percent": {"Br 4p": 71, "Ag 4d": 27, "the rest": 2}}, "structure": {"cell": {"a": 6.454, "b": 7.089, "c": 7.183, "alpha": 121.12, "beta": 107.05, "gamma": 102.38}, "sites": [["Ag", "1a", 0, 0, 0], ["Cu", "1c", 0, 0.5, 0], ["Br", "2i", 0.0576, 0.1904, 0.5457], ["Br", "2i", 0.3055, 0.4424, 0.2223], ["Br", "2i", 0.3159, 0.8482, 0.1023]], "relaxed_in": "r²SCAN+rVV10", "starting_structure": "a calculated one from the Alexandria database"}, "ground_state": {"method": "r²SCAN+rVV10", "program": "our DFT code", "energy_above_hull_meV_per_atom": 64, "magnetic_order": "antiferromagnetic"}, "notes_on_the_results": {"notes": ["The remaining notes are on the crystal's structure and ground state.", "The crystal's relaxation moved far from the starting structure."]}, "run_times": {"this_property": ["Our DFT code, r²SCAN+rVV10 single point with density of states (16 atoms, 75 k-points, 450-point k-mesh for the density of states, spin-polarised): 7.2 min on 16 vCPUs (Intel Xeon)."]}}